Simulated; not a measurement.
{"formula": "CuAgAu3", "space_group": "C2/m", "property": "relaxed structure and formation energy", "method": {"name": "r²SCAN", "program": "dft", "known_error": "On alloys and other crystals with few anions or none in our tests, it missed measured formation enthalpies by 0.05 eV per atom and volumes by 1.5% on average. Its competing phases and elements may have used any of our builds. Put on one zero, their energies agreed within 0.13 meV per atom in nine of ten, but about one magnetic run in fifty ended in another state."}, "notes": ["A learned potential took the relaxation's first steps, and DFT finished it. No distortion of lower symmetry was looked for, except any that an order of spins or orbitals brings, so the crystal may be unstable against one.", "The values with spin–orbit coupling rest on a further run, with no atom moved. All the others leave it out.", "The hull is built from a list of measured and predicted phases of these elements, in the same method. Most of those were relaxed by a learned potential and then loosely by DFT, which in a few left the potential's cell as it was.", "In our tests the cohesive energies of 22 transition metals missed by 0.4 eV per atom on average, and a compound carries its elements' errors in proportion.", "The states at the Fermi level are averaged over about 0.1 eV.", "A label such as Au1 counts that element's sites, in the structure's order.", "The formation energy is relative to fcc Cu, fcc Ag and fcc Au.", "Our list of phases has no other structure of this formula, so none was compared."], "caution": "Some of these results are doubtful; see the notes after them.", "structure": {"cell": {"a": 17.265, "b": 2.821, "c": 7.264, "beta": 110.52}, "sites": [["Cu", "4i", 0.1126, 0, 0.4791], ["Ag", "4i", 0.1748, 0, 0.9032], ["Au", "4i", 0.2481, 0, 0.328], ["Au", "4i", 0.4097, 0, 0.872], ["Au", "4i", 0.4706, 0, 0.3003]], "relaxed_in": "r²SCAN", "before_relaxation": {"source": "a calculated one from the Alexandria database", "space_group": "C2/m", "cell": {"a": 15.18, "b": 2.871, "c": 8.365, "beta": 98.22}, "sites": [["Cu", "4i", 0.1022, 0, 0.4477], ["Ag", "4i", 0.1733, 0, 0.9118], ["Au", "4i", 0.2725, 0, 0.3584], ["Au", "4i", 0.3808, 0, 0.8244], ["Au", "4i", 0.4593, 0, 0.3126]]}}, "values": {"formation_energy_eV_per_atom": -0.007, "energy_above_hull_meV_per_atom": 55, "cohesive_energy_eV_per_atom": 3.41, "band_gap_eV": 0.0, "states_at_fermi_level_per_eV_per_atom": 0.29, "unenhanced_sommerfeld_coefficient_mJ_per_K2_per_mol_of_atoms": 0.67, "density_g_per_cm3": 15.28, "volume_Å3_per_atom": 16.57, "magnetic_order": "none", "formation_energy_with_spin_orbit_eV_per_atom": -0.011, "band_gap_with_spin_orbit_eV": 0.0, "states_at_fermi_level_with_spin_orbit_per_eV_per_atom": 0.29, "dimensions_of_bonding": 3, "is_polar": false, "nearest_neighbours_Å": {"Au–Au": 2.72, "Cu–Au": 2.72, "Ag–Au": 2.81}, "neighbours": {"Cu": "9 Au at 2.72 to 2.91 Å, 2 Cu at 2.82 Å and 1 Ag at 2.88 Å [anticuboctahedron]", "Ag": "7 Au at 2.81 to 2.91 Å, 4 Ag (2 at 2.82 and 2 at 2.85 Å) and 1 Cu at 2.88 Å [cuboctahedron]", "Au1": "3 Cu (2 at 2.72 and 1 at 2.91 Å), 6 Au (2 at 2.82, 2 at 2.85 and 2 at 2.96 Å) and 3 Ag (2 at 2.86 and 1 at 2.90 Å) [anticuboctahedron]", "Au2": "7 Au at 2.76 to 3.02 Å, 2 Cu at 2.82 Å and 2 Ag at 2.91 Å", "Au3": "5 Au at 2.72 to 2.91 Å, 4 Cu (2 at 2.73 and 2 at 2.87 Å) and 2 Ag at 2.81 Å"}, "lowest_mixture_of_other_formulas": [{"formula": "Cu4AgAu5", "space_group": "P4/mmm", "share_of_atoms": 0.5, "formation_energy_eV_per_atom": -0.061, "structure_is_from": "Alexandria"}, {"formula": "AgAu3", "space_group": "Pm-3m", "share_of_atoms": 0.333, "formation_energy_eV_per_atom": -0.06, "structure_is_from": "the Materials Project"}, {"formula": "Ag2Au3", "space_group": "P4/m", "share_of_atoms": 0.167, "formation_energy_eV_per_atom": -0.071, "structure_is_from": "OQMD"}], "energy_above_that_mixture_meV_per_atom": 55}, "notes_on_the_results": {"notes": ["The crystal's relaxation moved far from the starting structure.", "No lower state came from starting with parallel spins."]}, "run_times": {"relaxation_and_ground_state": ["The learned potential PET-MAD, first guess at the structure, which DFT may not use (10 atoms): 9 s on 4 vCPUs (AMD EPYC).", "r²SCAN single point, 2 runs (10 atoms): 19 s (225 k-points, light settings) and 21 s (60 k-points, spin-polarised) on 4 vCPUs (Intel Xeon).", "r²SCAN single point, 3 runs (10 atoms): from 12 s to 15 s (both of those: 225 k-points, spin-polarised, light settings) on 16 vCPUs (Intel Xeon), summing to 41 s.", "r²SCAN relaxation, 3 runs (10 atoms): from 21 s (225 k-points, 7 steps) to 48 s (240 k-points, 14 steps) on 16 vCPUs (Intel Xeon), summing to 1.9 min.", "r²SCAN single point with band energies (10 atoms, 320 k-points, bands at 414 k-points): 23 s on 16 vCPUs (Intel Xeon).", "r²SCAN single point with density of states (10 atoms, 120 k-points, 960-point k-mesh for the density of states): 15 s on 16 vCPUs (Intel Xeon).", "r²SCAN+SOC single point with density of states (10 atoms, 120 k-points, 960-point k-mesh for the density of states): 79 s on 16 vCPUs (Intel Xeon).", "Together these used 76 vCPU-minutes."]}}